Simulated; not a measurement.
{"formula": "Ti3Co2Pd", "space_group": "P4/mmm", "property": "Bader charges", "method": {"name": "r²SCAN, with Bader's analysis of the density", "program": "our DFT code", "known_error": "In our tests on over 100 crystals, our DFT code's and VASP's mean charges of an element differed by 0.01 e in the median, and by about 0.3 e at most, in perchlorates, where our DFT code's match a calculation with all the electrons."}, "notes": ["A Bader charge is not an oxidation state: in a salt it's usually smaller, and in an alloy it also counts how the atoms share the space.", "Our own script averages the atoms' charges, and gives any maximum of the density on a bond between two like atoms of a non-metal or metalloid to those atoms.", "Electrons between the atoms, as in an electride, count as an atom's unless the density has a maximum there.", "The remaining notes are on the crystal's structure and ground state.", "r²SCAN puts the magnetic metals Cr, Fe and Co too low in energy beside many of their compounds, so one that has been made can seem unstable, most of all where that element is among its competing phases.", "r²SCAN can give a metal moments that are too large, or that the real one lacks, and can choose the wrong order."], "structure": {"cell": {"a": 2.953, "c": 9.68}, "sites": [["Ti", "1a", 0, 0, 0], ["Ti", "2g", 0, 0, 0.3128], ["Co", "2h", 0.5, 0.5, 0.1539], ["Pd", "1d", 0.5, 0.5, 0.5]], "relaxed_in": "r²SCAN", "starting_structure": "a calculated one from the Alexandria database"}, "values": {"mean_charges_e": {"Ti": 1.31, "Co": -1.33, "Pd": -1.26}, "mean_basin_volumes_Å3": {"Ti": 10.2, "Co": 16.7, "Pd": 20.4}}, "ground_state": {"method": "r²SCAN", "program": "our DFT code", "energy_above_hull_meV_per_atom": 32, "magnetic_order": "antiferromagnetic"}, "run_times": {"this_property": ["Our DFT code, r²SCAN single point with Bader charges (12 atoms, 576 k-points, spin-polarised): 28 s on 16 vCPUs (AMD EPYC)."]}}